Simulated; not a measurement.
{"formula": "HfZrCuGe4", "space_group": "Cmcm", "property": "relaxed structure and formation energy", "method": {"name": "r²SCAN", "program": "dft", "known_error": "On alloys and other crystals with few anions or none in our tests, it missed measured formation enthalpies by 0.05 eV per atom and volumes by 1.5% on average. Its competing phases and elements may have used any of our builds. Put on one zero, their energies agreed within 0.13 meV per atom in nine of ten, but about one magnetic run in fifty ended in another state."}, "notes": ["A learned potential took the relaxation's first steps, and DFT finished it. No distortion of lower symmetry was looked for, except any that an order of spins or orbitals brings, so the crystal may be unstable against one.", "The values with spin–orbit coupling rest on a further run, with no atom moved. All the others leave it out.", "The hull is built from a list of measured and predicted phases of these elements, in the same method. Most of those were relaxed by a learned potential and then loosely by DFT, which in a few left the potential's cell as it was.", "In our tests the cohesive energies of 22 transition metals missed by 0.4 eV per atom on average, and a compound carries its elements' errors in proportion.", "The states at the Fermi level are averaged over about 0.1 eV.", "A label such as Ge1 counts that element's sites, in the structure's order.", "The formation energy is relative to hcp Hf, ω-Zr (lower in r²SCAN than its usual form), fcc Cu and diamond Ge.", "Our list of phases has no other structure of this formula, so none was compared."], "structure": {"cell": {"a": 3.785, "b": 33.443, "c": 3.765}, "sites": [["Hf", "4c", 0, 0.0474, 0.25], ["Zr", "4c", 0, 0.3228, 0.25], ["Cu", "4c", 0, 0.7499, 0.25], ["Ge", "4c", 0, 0.2031, 0.25], ["Ge", "4c", 0, 0.4731, 0.25], ["Ge", "4c", 0, 0.6123, 0.25], ["Ge", "4c", 0, 0.8874, 0.25]], "relaxed_in": "r²SCAN", "before_relaxation": {"source": "a calculated one, made by putting other elements into a structure from the Materials Project or the Crystallography Open Database and relaxing it with the learned potential PET-OMat", "space_group": "Cmcm", "cell": {"a": 3.829, "b": 33.237, "c": 3.805}, "sites": [["Hf", "4c", 0, 0.0468, 0.25], ["Zr", "4c", 0, 0.3227, 0.25], ["Cu", "4c", 0, 0.7499, 0.25], ["Ge", "4c", 0, 0.202, 0.25], ["Ge", "4c", 0, 0.4724, 0.25], ["Ge", "4c", 0, 0.6121, 0.25], ["Ge", "4c", 0, 0.888, 0.25]]}}, "values": {"formation_energy_eV_per_atom": -0.505, "energy_above_hull_meV_per_atom": 2, "cohesive_energy_eV_per_atom": 5.0, "band_gap_eV": 0.0, "states_at_fermi_level_per_eV_per_atom": 0.26, "unenhanced_sommerfeld_coefficient_mJ_per_K2_per_mol_of_atoms": 0.62, "density_g_per_cm3": 8.69, "volume_Å3_per_atom": 17.02, "magnetic_order": "none", "formation_energy_with_spin_orbit_eV_per_atom": -0.504, "band_gap_with_spin_orbit_eV": 0.0, "states_at_fermi_level_with_spin_orbit_per_eV_per_atom": 0.26, "dimensions_of_bonding": 3, "is_polar": false, "nearest_neighbours_Å": {"Cu–Ge": 2.45, "Ge–Ge": 2.6, "Hf–Ge": 2.76, "Zr–Ge": 2.81}, "neighbours": {"Hf": "10 Ge (4 at 2.76, 4 at 2.88 and 2 at 3.12 Å) and 6 Hf (2 at 3.68, 2 at 3.76 and 2 at 3.79 Å)", "Zr": "8 Ge (4 at 2.81 and 4 at 2.87 Å) and 4 Cu (2 at 3.07 and 2 at 3.08 Å) [distorted cuboctahedron]", "Cu": "4 Ge (2 at 2.45 and 2 at 2.46 Å), 4 Cu at 2.67 Å and 4 Zr (2 at 3.07 and 2 at 3.08 Å) [cuboctahedron]", "Ge1": "4 Cu (2 at 2.45 and 2 at 2.46 Å) and 4 Zr at 2.81 Å", "Ge2": "2 Ge at 2.60 Å and 6 Hf (4 at 2.76 and 2 at 3.12 Å)", "Ge3 and Ge4": "4 Ge at 2.67 Å, 2 Zr at 2.87 Å and 2 Hf at 2.88 Å"}, "shortest_distances_of_other_pairs_Å": {"Zr–Zr": 3.76}, "lowest_mixture_of_other_formulas": [{"formula": "Hf2CuGe4", "space_group": "Cmcm", "share_of_atoms": 0.5, "formation_energy_eV_per_atom": -0.449, "structure_is_from": "the Materials Project"}, {"formula": "Zr2CuGe4", "space_group": "Cmcm", "share_of_atoms": 0.5, "formation_energy_eV_per_atom": -0.564, "structure_is_from": "the Materials Project"}], "energy_above_that_mixture_meV_per_atom": 2}, "notes_on_the_results": {"notes": ["No lower state came from starting with parallel or opposed spins."]}, "run_times": {"relaxation_and_ground_state": ["The learned potential PET-MAD, first guess at the structure, which DFT may not use (14 atoms): 10 s on 4 vCPUs (Intel Xeon).", "r²SCAN single point, 5 runs (14 atoms): from 17 s (160 k-points, light settings) to 23 s (200 k-points, light settings) on 4 vCPUs (AMD EPYC), summing to 1.7 min.", "r²SCAN single point, 9 runs: from 11 s (14 atoms, 160 k-points, spin-polarised, light settings) to 46 s (28 atoms, 98 k-points, spin-polarised, light settings) on 16 vCPUs (AMD EPYC), summing to 3.3 min.", "r²SCAN relaxation, 2 runs (14 atoms): 19 s (180 k-points, 5 steps) and 30 s (400 k-points, 4 steps) on 16 vCPUs (AMD EPYC).", "r²SCAN single point with band energies (14 atoms, 216 k-points, bands at 189 k-points): 21 s on 16 vCPUs (AMD EPYC).", "r²SCAN single point with density of states (14 atoms, 104 k-points, 832-point k-mesh for the density of states): 16 s on 16 vCPUs (AMD EPYC).", "r²SCAN+SOC single point with density of states (14 atoms, 104 k-points, 832-point k-mesh for the density of states): 64 s on 16 vCPUs (AMD EPYC).", "Together these used 1.7 vCPU-hours."]}}